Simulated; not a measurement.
{"material": "amorphous Al₃₁Ti₃₀Hf₂₈Sr₁₁ oxide", "family": "amorphous high-κ oxides", "design": {"base": "Hf", "second": "Ti", "second_percent": 30, "third": "Sr", "third_percent": 11, "fourth": "Al", "fourth_percent": 31, "nitrogen": 0}, "nominal_atomic_percent": {"Al": 11.33, "Hf": 10.24, "O": 63.44, "Sr": 4.02, "Ti": 10.97}, "method": "One cell of this glass, which learned potentials quenched from the melt and DFT then relaxed. One cell's values scatter about the glass's. Springs kept the hot anions from pairing. So fast a quench leaves more disorder than a real glass has, and the composition may really crystallise or unmix. VASP then calculated the cells in r²SCAN+rVV10 at one k-point, without spin. A cell counts as relaxed if no force is over 0.15 eV/Å. A learned potential proposes how the ions follow a strain or a field, and directions in which it slides are pinned. That can leave one cell's modulus a fifth too high. The moduli are Voigt's averages, an upper bound. Neighbours are counted within 1.32 times the cation's usual distance to its three nearest anions, and their means are over the cations. The mean bond length averages each kind of bond's median. The formation energy is from the elements' crystals and molecules, whose runs had their own cutoff and k-meshes, with no correction. The electrons' responses are plain r²SCAN's. The spectrum is of independent electrons on a finer mesh, with the empty bands raised by HSE06's shift. Tauc's line is fitted where α is 30,000 to 200,000 per cm, and no gap is given where it ends well below the cells' lowest transitions. The index is at 633 nm, from ε∞ in a finite field, with that spectrum's dispersion.", "check_against_measurements": {"summary": "Against measurements on dense films and bulk glasses of oxides and oxynitrides, this method's mean error, and its root-mean-square error in a change, were: density 1% low and 5% (45 cases); Young's modulus 18% low and 21% (29 cases); index 1% high and 3% (34 cases); dielectric constant κ 3% low and 37% (76 cases); Tauc gap 13% low and 23% (31 cases, and 1 with no value). Over amorphous materials of all sorts, they were 1% high and 2% for 50 bond lengths, and 1% high and 13% for 53 coordination numbers. No formation energy or thermal conductivity was compared.", "properties": {"density": {"bar": "met", "least_change_taken_as_resolved": "12%"}, "Young's modulus": {"bar": "missed, with an error in a change of 21% (23% among films), against a bar of 11% and 64% for predicting no change", "least_change_taken_as_resolved": "26%"}, "refractive index": {"bar": "missed, with an error in a change of 4.1% among films, against a bar of 3.5% and 19% for predicting no change", "least_change_taken_as_resolved": "7%"}, "dielectric constant κ": {"bar": "missed, with an error in a change of 37% (45% among films), against a bar of 15% and 90% for predicting no change", "least_change_taken_as_resolved": "57%"}, "Tauc gap": {"bar": "missed, with an error in a change of 23%, against a bar of 9% and 39% for predicting no change", "least_change_taken_as_resolved": "26%"}, "mean bond length": {"bar": "missed, with an error in a change of 2.7% among films, against a bar of 2% and 22% for predicting no change", "least_change_taken_as_resolved": "4%"}, "mean coordination number": {"bar": "missed, with an error in a change of 13% (15% among films), against a bar of 10% and 69% for predicting no change", "least_change_taken_as_resolved": "17%"}}}, "atoms_in_the_cell": {"Al": 12, "Hf": 10, "O": 64, "Sr": 4, "Ti": 11}, "density_g_per_cm3": 5.465, "youngs_modulus_gpa": 135.594, "mean_coordination": 5.676, "mean_bond_length_angstrom": 2.061, "formation_energy_ev_per_atom": -3.422, "static_dielectric_constant": 17.783, "refractive_index": 2.005, "tauc_gap_ev": 4.606, "bulk_modulus_gpa": 108.837, "shear_modulus_gpa": 52.46, "electronic_dielectric_constant": 3.881, "hse06_gap_between_levels_at_gamma_ev": 4.164, "failures": [], "structure_from_the_learned_potential": {"cubic_cell_side_angstrom": 10.692, "positions_angstrom": {"Al": [[2.52, 3.141, 0.64], [5.01, 9.754, 10.492], [9.646, 3.989, 9.478], [5.783, 3.487, 2.484], [0.224, 4.728, 5.581], [9.096, 10.001, 6.947], [3.531, 1.455, 8.498], [7.313, 10.536, 9.439], [0.447, 9.151, 5.336], [4.335, 8.311, 4.395], [4.931, 1.849, 0.515], [3.13, 0.352, 4.872]], "Hf": [[6.795, 2.521, 8.57], [2.809, 3.591, 3.563], [10.664, 7.035, 7.948], [4.423, 6.625, 1.58], [8.102, 0.995, 1.505], [7.603, 5.179, 6.721], [5.642, 10.035, 6.992], [0.285, 1.414, 2.759], [4.971, 2.985, 5.824], [10.15, 0.755, 9.491]], "O": [[4.578, 0.83, 5.806], [7.183, 4.021, 3.673], [10.42, 2.111, 4.684], [0.599, 8.063, 3.972], [4.844, 8.505, 6.04], [3.313, 9.119, 10.511], [5.93, 5.413, 8.151], [3.752, 10.416, 8.164], [0.97, 10.177, 9.48], [5.675, 0.72, 9.991], [0.136, 2.666, 9.406], [1.699, 10.397, 5.756], [0.197, 5.045, 8.735], [3.207, 3.901, 5.524], [8.188, 8.437, 3.521], [10.394, 8.706, 6.889], [5.517, 7.49, 3.342], [5.514, 8.362, 0.897], [9.634, 4.798, 0.333], [2.168, 1.653, 4.164], [7.494, 9.621, 6.109], [10.077, 0.929, 7.324], [7.704, 9.9, 0.474], [0.792, 6.141, 6.39], [4.568, 6.052, 10.382], [3.704, 9.823, 3.734], [4.048, 3.141, 1.55], [0.538, 6.456, 1.813], [1.95, 4.584, 10.564], [8.134, 7.373, 1.228], [5.664, 3.382, 10.111], [4.775, 2.541, 7.875], [3.022, 7.181, 4.59], [10.173, 0.925, 0.782], [2.84, 7.885, 2.075], [9.4, 0.016, 2.845], [8.16, 1.521, 9.962], [6.909, 10.429, 2.78], [3.078, 4.503, 8.282], [2.031, 1.819, 7.662], [7.699, 6.318, 4.943], [1.44, 2.882, 1.988], [9.792, 10.286, 5.218], [2.06, 7.77, 8.139], [1.018, 4.92, 4.012], [6.972, 0.709, 7.798], [0.687, 3.408, 6.645], [9.144, 2.616, 2.592], [3.131, 5.404, 2.618], [8.664, 6.547, 7.765], [1.491, 10.492, 2.127], [4.787, 2.922, 3.836], [4.348, 0.207, 1.242], [8.243, 3.955, 8.508], [0.089, 7.332, 10.004], [5.521, 5.159, 5.586], [7.671, 1.351, 4.698], [5.825, 5.262, 2.172], [6.874, 3.217, 6.567], [3.208, 2.016, 10.141], [8.866, 9.9, 8.759], [6.047, 9.2, 8.96], [6.446, 2.178, 1.547], [9.177, 4.355, 5.505]], "Sr": [[9.1, 5.523, 2.636], [7.175, 7.118, 9.684], [3.413, 6.303, 6.695], [10.355, 8.82, 1.417]], "Ti": [[3.067, 9.761, 1.875], [1.722, 6.685, 3.402], [0.668, 1.468, 6.182], [1.487, 3.611, 8.319], [0.526, 5.759, 0.135], [8.537, 2.8, 4.388], [7.093, 8.652, 1.985], [6.284, 5.778, 4.098], [8.137, 10.103, 4.244], [4.701, 4.671, 9.24], [2.418, 9.302, 8.941]]}}, "structure_relaxed_by_dft": {"cubic_cell_side_angstrom": 10.68, "positions_angstrom": {"Al": [[2.538, 3.214, 0.634], [4.965, 9.753, 10.462], [9.703, 3.996, 9.44], [5.747, 3.482, 2.499], [0.197, 4.719, 5.542], [9.09, 10.0, 6.954], [3.519, 1.463, 8.475], [7.31, 10.506, 9.449], [0.444, 9.114, 5.333], [4.306, 8.309, 4.405], [4.928, 1.864, 0.51], [3.125, 0.352, 4.871]], "Hf": [[6.813, 2.521, 8.56], [2.792, 3.59, 3.581], [10.658, 7.018, 7.955], [4.406, 6.619, 1.578], [8.086, 1.012, 1.507], [7.602, 5.169, 6.693], [5.644, 10.034, 6.989], [0.284, 1.425, 2.717], [4.971, 2.989, 5.832], [10.142, 0.764, 9.48]], "O": [[4.569, 0.82, 5.814], [7.136, 4.003, 3.689], [10.366, 2.102, 4.626], [0.553, 8.053, 3.955], [4.872, 8.491, 6.035], [3.286, 9.064, 10.497], [5.923, 5.323, 8.136], [3.785, 10.413, 8.2], [0.996, 10.21, 9.44], [5.691, 0.711, 10.006], [0.205, 2.664, 9.347], [1.706, 10.345, 5.747], [0.296, 5.038, 8.752], [3.192, 3.899, 5.553], [8.202, 8.449, 3.503], [10.355, 8.674, 6.872], [5.468, 7.48, 3.339], [5.459, 8.401, 0.933], [9.69, 4.765, 0.318], [2.128, 1.646, 4.189], [7.514, 9.618, 6.088], [10.048, 0.943, 7.329], [7.73, 9.867, 0.494], [0.785, 6.093, 6.394], [4.687, 6.075, 10.362], [3.704, 9.822, 3.721], [4.057, 3.16, 1.556], [0.499, 6.456, 1.841], [2.121, 4.797, 0.06], [8.055, 7.31, 1.242], [5.689, 3.369, 10.11], [4.791, 2.522, 7.866], [2.954, 7.239, 4.628], [10.172, 0.956, 0.781], [2.805, 7.861, 2.07], [9.39, 0.037, 2.841], [8.153, 1.508, 9.966], [6.894, 10.419, 2.786], [3.052, 4.478, 8.303], [2.049, 1.787, 7.571], [7.691, 6.323, 4.924], [1.453, 2.89, 1.965], [9.832, 10.332, 5.234], [2.053, 7.771, 8.093], [1.01, 4.891, 3.994], [6.98, 0.698, 7.798], [0.627, 3.346, 6.547], [9.095, 2.629, 2.572], [3.172, 5.423, 2.724], [8.663, 6.505, 7.783], [1.471, 10.463, 2.146], [4.752, 2.891, 3.849], [4.265, 0.24, 1.202], [8.295, 3.919, 8.47], [0.124, 7.356, 10.0], [5.514, 5.157, 5.583], [7.631, 1.341, 4.681], [5.81, 5.258, 2.172], [6.888, 3.206, 6.543], [3.214, 2.099, 10.101], [8.867, 9.885, 8.763], [6.037, 9.179, 8.962], [6.426, 2.172, 1.568], [9.149, 4.359, 5.473]], "Sr": [[9.053, 5.427, 2.567], [7.127, 7.06, 9.688], [3.409, 6.278, 6.692], [10.295, 8.779, 1.471]], "Ti": [[3.046, 9.741, 1.874], [1.7, 6.678, 3.404], [0.608, 1.385, 6.084], [1.486, 3.554, 8.142], [0.574, 5.782, 0.15], [8.495, 2.795, 4.383], [7.066, 8.65, 1.983], [6.263, 5.79, 4.09], [8.14, 10.105, 4.239], [4.689, 4.648, 9.259], [2.418, 9.29, 8.919]]}}, "run_times": ["melt and quench on the learned potential PET-MAD-S 1.6 (with VASP's single points, to correct its pressure), 6 runs (96 to 104 atoms): 6,718 to 7,835 s each on 4 vCPUs (AMD EPYC).", "r²SCAN+rVV10 relaxation in VASP, 6 runs (96 to 104 atoms): 415 to 1,137 s each on 16 vCPUs (AMD EPYC, Intel Xeon).", "r²SCAN response to a field in VASP, 4 runs (96 to 104 atoms): 1,217 to 5,052 s each on 16 vCPUs (AMD EPYC).", "r²SCAN+rVV10 force constants in VASP, 4 runs (96 to 104 atoms): 661 to 1,046 s each on 16 vCPUs (AMD EPYC).", "r²SCAN+rVV10 elastic constants in VASP, 5 runs (96 to 104 atoms): 871 to 3,249 s each on 16 vCPUs (AMD EPYC).", "HSE06 levels in VASP, 4 runs (96 to 104 atoms): 196 to 644 s each on 16 vCPUs (AMD EPYC).", "r²SCAN optical spectrum in VASP, 4 runs (96 to 104 atoms): 452 to 1,016 s each on 16 vCPUs (AMD EPYC, Intel Xeon).", "r²SCAN+rVV10 elastic constants in VASP, with no result: 2,063 s on 16 vCPUs (AMD EPYC)."]}